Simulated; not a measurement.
{"formula": "Pr2CuO4", "space_group": "Cmce", "property": "altermagnetism and spin splitting", "method": {"name": "r²SCAN+U (U = 3 eV on Cu)", "program": "our DFT code", "known_error": "Its classing of a given order agreed with a second analysis for all 137 antiferromagnets in our tests, and r²SCAN overstated the largest splitting by 40% in the one metal that we set against photoemission (Yang et al., arXiv:2405.12575)."}, "notes": ["These values belong to the calculated collinear order, which may well not be the real one, and another order would have others.", "In the calculated order, spins are opposed in all of the Cu–Cu pairs at 3.80 Å and in none at 5.28 Å. The real crystal's pattern can be another.", "The class leaves out the moments of the 4f electrons that are held in the core, and so holds only while those have no order of their own.", "The remaining notes are on the crystal's structure and ground state.", "A real form can lie above another if it is made at high pressure or temperature. DFT can also misrank two forms, as r²SCAN puts rutile above anatase, and hcp Co above bcc.", "Pr is calculated as trivalent, with its 4f electrons held in the core, so their moment and levels are left out. Its PAW file is pslibrary's, regenerated with an added f projector that was set by agreement with VASP.", "Pr's filled 4f level can really lie above the anions' bands, and narrow the gap greatly.", "In our tests on ten oxides and oxychlorides of divalent Cu, the gap in r²SCAN with a U missed measured ones by 0.4 eV on average, and was from 1.0 too narrow to 0.4 too wide.", "r²SCAN+U can choose the wrong magnetic order, or give one to a crystal that really has none."], "caution": "Some of these results are doubtful; see the notes after them.", "values": {"is_altermagnet_without_4f_moments": true, "largest_spin_moment_within_a_sphere_without_4f_moments_μB": 0.61, "wave_type": "d", "mean_splitting_in_the_top_1_eV_of_filled_states_eV": 0.014, "mean_splitting_in_the_bottom_1_eV_of_empty_states_eV": 0.006, "largest_splitting_in_those_filled_states_eV": 0.094, "is_clearly_below_other_sorts_of_order": false, "best_other_order_less_best_altermagnet_meV_per_magnetic_atom": 0.0}, "structure": {"cell": {"a": 5.279, "b": 12.957, "c": 5.467}, "sites": [["Pr", "8f", 0, 0.1382, 0.4871], ["Cu", "4a", 0, 0, 0], ["O", "8e", 0.25, 0.4876, 0.25], ["O", "8f", 0, 0.1842, 0.0561]], "relaxed_in": "r²SCAN+U (U = 3 eV on Cu)", "starting_structure": "a calculated one from the Materials Project"}, "ground_state": {"method": "r²SCAN+U", "program": "our DFT code", "energy_above_hull_meV_per_atom": 24, "magnetic_order_without_4f_moments": "antiferromagnetic"}, "notes_on_the_results": {"notes": ["It is an altermagnet, of d-wave type. No translation or inversion takes one spin's atoms to the other's, but a twofold rotation does. So the two spins' bands are split, with a sign that changes across two surfaces through Γ. Of the orders that were searched, the best that isn't an altermagnet lies within 0.5 meV per Cu of it, which is too close to rank. That compares the best order of each sort on the structure and k-points of the search's rougher runs, and so leaves out what each gains by relaxing. The two oppose about the same shares of the near pairs of spins, so a list of orders by those shares may show them as one. An order that alternates from cell to cell is no altermagnet. For each of the 5 distinct ways to double the cell, the one that is most like this order was also run, with no atom moved from this order's own relaxed structure. The lowest of those, which alternates across the (010) planes, lies within 0.5 meV per Cu of it, which is too close to rank. The energy that is given for the best other order counts the lowest of the doubled cells too.", "The splittings leave out spin–orbit coupling, and are between each band and the same band of the other spin at its k-point. A mean splitting is over a mesh of 1,009 k-points that is skewed to keep off the planes where symmetry allows no splitting. The largest splitting found in the top 1 eV of the filled states is 0.094 eV, between −1.05 and −0.96 eV from the valence top, at a point near k = (0.01, 0.34, 0.26). Bands are paired in order of energy, which understates a splitting where they cross. Here k is in the reciprocal axes of the conventional cell.", "The remaining notes are on the crystal's structure and ground state.", "The crystal lies 24 meV per atom above another structure of this formula, a measured one (COD 1539848) in space group I4/mmm."]}, "run_times": {"this_property": ["Our DFT code, r²SCAN+U single point with band energies (14 atoms, 200 k-points, bands at 504 k-points, spin-polarised): 35 s on 16 vCPUs (AMD EPYC).", "Our DFT code, r²SCAN+U single point, 6 runs (spin-polarised): from 14 s (14 atoms, 192 k-points) to 51 s (28 atoms, 96 k-points) on 16 vCPUs (AMD EPYC), summing to 3.4 min.", "Together these used 63 vCPU-minutes."]}}